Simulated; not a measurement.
{"formula": "CaGa2S4", "space_group": "Fddd", "property": "point defect", "of": {"defect": "Si on Ga's site", "site": ["Ga", "32h", 0.1243, 0.2617, 0.7507]}, "method": {"name": "HSE06 supercell at one k-point, with the atoms held where r²SCAN left them after a search in PBEsol, and corrected for its size", "program": "VASP 6.6.1, with our DFT code for the band gap and the permittivities, and pydefect 0.10.1 for the correction"}, "notes": ["Charges from +1 to −1 were calculated, in a supercell of 56 atoms whose images lie 11.8 Å apart. There, at one mean-value k-point, away from Γ, VASP relaxed twelve defect structures with PBEsol, and then, with r²SCAN, the best at each charge that the defect held. A relaxation stops, often at its first step in the second functional, once it is predicted to gain under 4 meV more in the first or 8 meV in the second, and that gain is counted. One that runs out of steps may have up to 50 meV left. The size correction (after Kumagai and Oba) uses a static permittivity of 8.9 to 11.3 by axis. Of two sites it is on the one that is lowest at a charge of +1, by 0.01 eV in PBEsol. Its other charges were started only there, and on another site its levels may differ.", "Only the nearest neighbours are listed, so longer bonds may be left out.", "The remaining notes are on the crystal's structure and ground state.", "The gap in r²SCAN is typically 20 to 30% too narrow, by our tests."], "caution": "Some of these results are doubtful; see the notes after them.", "structure": {"origin_choice": 2, "cell": {"a": 12.15, "b": 20.129, "c": 20.23}, "sites": [["Ca", "8a", 0.125, 0.125, 0.125], ["Ca", "8b", 0.125, 0.125, 0.625], ["Ca", "16g", 0.125, 0.125, 0.3728], ["Ga", "32h", 0.0861, 0.3043, 0.2498], ["Ga", "32h", 0.1243, 0.2617, 0.7507], ["S", "32h", 0.0008, 0.3439, 0.4986], ["S", "32h", 0.0015, 0.2502, 0.6653], ["S", "32h", 0.0014, 0.0002, 0.9147], ["S", "32h", 0.0158, 0.0814, 0.7512]], "relaxed_in": "r²SCAN", "starting_structure": "a calculated one from the Materials Project"}, "values": {"host_band_gap_eV": 3.95, "stable_charges": null, "transition_levels": [{"charges": "+1/-1", "above_valence_band_eV": null, "below_conduction_band_eV": null}]}, "ground_state": {"method": "r²SCAN", "program": "our DFT code", "energy_above_hull_meV_per_atom": 0, "magnetic_order": "none"}, "notes_on_the_results": {"notes": ["VASP then ran HSE06 on four of the defect's structures and on the perfect cell, with the atoms held. Those are the states that were stable in r²SCAN or might become so, and the hybrid hasn't tested any other charge. The valence-band top is the perfect cell's highest level, moved by r²SCAN's step from its k-point to the true top, and the gap of 4.0 eV is HSE06's by our DFT code.", "As the Fermi level rises through the gap, the defect's charge seems to go from +1 to −1. (+1/−1) isn't settled: at a charge of 0, the study in r²SCAN, with self-interaction taken out, traps its electron, and the hybrid binds it less than that study does, and by under 0.6 eV if at all, on a structure from that study. Whatever that state's energy, the charges +1 and −1 cross 3.32 eV above the valence-band top and 0.63 eV below the conduction-band bottom, so the donor level is at least that deep. The charge of −1 may not be stable at all, since the state at a charge of 0 may lie lower.", "Counting from the valence-band top, the study from r²SCAN's energies, in the same gap, has (+1/0) at 3.14 eV; (0/−1) unsettled at 3.40 eV. That study's energy at a charge of 0 isn't plain r²SCAN's, whose self-interaction tends to spread a carrier. The trapped electron's energy is taken from its orbital, as calculated in the same structure without that carrier. Not all of that study's levels are settled.", "At a charge of +1, it has 4 S at 2.11 to 2.15 Å, where Ga had 4 S at 2.25 to 2.30 Å. At a charge of −1, it has 4 S at 2.32 to 2.76 Å, where Ga had 4 S at 2.25 to 2.30 Å, and lies 0.5 Å off the site, and one S atom has moved 0.7 Å away from the defect's site.", "With self-interaction taken out, the study in r²SCAN traps an electron 0.81 eV from the conduction-band bottom, at a charge of 0. Methods can differ by half an eV or more on such a carrier, even on one structure.", "These further numbers aren't settled. A state at a charge of 0 isn't counted, since a carrier is bound less than in r²SCAN with its self-interaction taken out. If it is counted, then by HSE06's own states, at +1, 0 and −1, the metastable (+1/0) lies 0.49 eV below the conduction-band bottom.", "HSE06 often makes so wide a gap too narrow, by a few tenths of an eV or, in the widest, by over 2 eV, so levels may lie further from one edge or both than is given, and one just inside the true gap may be missed."], "on_the_method": {"known_error": "Twenty donors' levels were 0.13 eV from measured ones on average, but the eight deeper than 0.1 eV were 0.3 off and the worst 1.2."}}, "run_times": {"this_property": ["Our DFT code, r²SCAN single point (56 atoms, 2×2×2 k-mesh): 32 s on 4 vCPUs (AMD EPYC).", "Our DFT code, HSE06 single point with band energies (56 atoms, 4 k-points, bands at 4 k-points): 9.2 min on 32 vCPUs (AMD EPYC).", "Our DFT code, r²SCAN single point with band energies (56 atoms, 3×3×3 k-mesh, bands at 4 k-points): 23 s on 16 vCPUs (AMD EPYC).", "Our DFT code, r²SCAN DFPT Γ-point phonons, permittivity and Born charges with their ground state (56 atoms, 2×2×2 k-mesh, further k-points of its own for the field's response): 4.0 min on 16 vCPUs (AMD EPYC).", "pydefect, finite-size charge corrections, 20 runs: 2 to 3 s each on 4 vCPUs, summing to 47 s.", "Its runs, timed or not, include those on the perfect crystal, and the semilocal search for the defect's structures."]}}